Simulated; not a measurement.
{"material": "MoSi₂ on InP(110)", "family": "semiconductors under one contact", "design": {"semiconductor": "InP", "face": "(110)", "contact": "MoSi2"}, "name": "MoSi₂ on InP(110)", "semiconductor": "InP", "semiconductor_face": "(110)", "contact": "MoSi2", "contact_structure": "MoSi₂ type", "contact_space_group": "I4/mmm", "spin": "none, so any magnetic order is left out", "terminating_element": null, "segregated_element": null, "method": "Periodic cells of alternating semiconductor and contact, each with two interfaces and its own orientation of the contact, which takes the strain. The learned potential PET-MAD chose each cell's endings and arrangement. Our DFT code then relaxed all but the semiconductor's middle in r²SCAN (PAW, 480 eV). A barrier joins r²SCAN's Fermi level to the bulk's HSE06 band edges through the electrostatic potential in that middle, with spin–orbit coupling in the valence edge. It and the interface energy are means of the cell's two interfaces. The interface energy is against the bulk semiconductor and the strained contact, whose strain energy is the learned potential's, at the chemical potentials given, which are in the middle of any range that is left free, and against the pure element for any added atoms. That with no reservoir has each cell at the potentials that favour it least, of those that the two crystals allow. A relaxation has settled once its forces are under 0.12 eV/Å and the next step promises under 0.03 eV, or once they are under 0.35 eV/Å and two steps have gained under 0.03 eV.", "check_against_measurements": {"summary": "The calculated electron barriers were compared with 84 published values, for cleanly laid metals and a few silicides on 16 semiconductors, and their difference between two semiconductors under one contact was 0.42 eV off (root mean square), or 0.38 eV without two partly finished cases. Diamond, SiC, GaN and ZnO were then set aside, as their barriers had been 0.6 to 1.2 eV off in separate checks of changing the contact, and on the other eleven it was 0.30 eV off, against 0.58 eV for predicting none, with barriers that were 0.16 eV too low on average, and nearly 0.4 eV on ZnS, ZnTe and CdTe. The difference between two contacts on one III–V crystal was worse than predicting none, and so was that between two nitrides or other such compounds on Si or Ge. On Ge, counting a later comparison, six of the seven contacts that were calculated under 0.35 eV measure 0.49 to 0.60. The ordered alloys, InAs, GaSb, AlSb, AlP, BP, BAs, BeTe, CdSe, the polar faces of CdS, compound contacts on any of these but Si and Ge, hole barriers, interface energies and the effect of changing the face are unchecked.", "properties": {"electron barrier": {"bar": "missed, with an error in a change of 0.42 eV, against a bar of 0.40 and 1.50 for predicting no change, once two partly finished cases are counted", "least_change_taken_as_resolved": "0.45 eV"}}, "failed": {"a barrier's change between two contacts on one III–V crystal": "an error in a change of 0.22 eV, against a bar of 0.40 and 0.17 for predicting no change", "a barrier's change between two nitrides or other such compounds on Si or Ge": "an error in a change of 0.36 eV, against a bar of 0.40 and 0.26 for predicting no change"}}, "notes": ["every interface is clean and at 0 K; the search lets the outer 3 to 4 Å of each crystal mix, which for a reactive metal can take up most or all of the contact, as that may be only 11 Å thick", "the search is short and can miss the lowest arrangement, and the barriers have no image lowering or band bending", "the k-mesh is shifted to leave out the zone's centre, so states at a band's very edge aren't sampled; a negative barrier means that the Fermi level lies in the band, and its size is rough", "VASP supplied the band edges' small steps from the k-mesh to the true extrema, and the spin–orbit shift"], "caution": "Some of these results are doubtful; see the notes after them.", "electron_barrier_eV": 0.35, "hole_barrier_eV": 0.99, "hse06_band_gap_eV": 1.34, "interface_energy_J_per_m2": 1.72, "interface_energy_with_no_reservoir_J_per_m2": 1.92, "values_are": "means over the cells", "cells_without_a_result": 0, "barrier_standard_error_eV": 0.11, "barrier_standard_error_is": "from these cells' scatter", "chemical_potentials_against_the_elements_eV": {"In": -0.38, "P": -0.38, "Mo": -0.71, "Si": -0.35}, "cells": [{"contact_face": "(101)", "contact_strains_percent": [5.4, -1.2], "area_angstrom2": 98.6, "formula": "In52Mo35P52Si68", "electron_barrier_eV": 0.38, "hole_barrier_eV": 0.95, "interface_energy_J_per_m2": 1.57, "k_mesh": [4, 2, 1], "largest_force_eV_per_angstrom": 0.05, "relaxation_settled": true, "thickest_mixed_layer_angstrom": 0.0, "contact_atoms": 103, "contact_atoms_over_3.6_angstrom_from_the_semiconductors": 69, "structure_from_the_learned_potential": {"lattice_angstrom": [[-8.349, 0.0, 0.0], [-4.174, -11.807, 0.0], [2.66, 5.884, 41.923]], "species": ["Si", "Si", "Si", "Si", "Si", "Si", "Si", "Si", "Si", "Si", "Si", "Si", "Si", "Si", "Mo", "Mo", "Mo", "Mo", "Mo", "Mo", "Mo", "Si", "Si", "P", "Si", "Si", "Si", "Si", "P", "In", "P", "P", "In", "In", "In", "In", "P", "P", "P", "In", "In", "In", "P", "P", "In", "In", "P", "P", "In", "P", "In", "P", "In", "P", "P", "In", "P", "In", "In", "In", "In", "In", "In", "P", "P", "P", "P", "In", "In", "In", "In", "P", "P", "P", "P", "In", "In", "In", "In", "P", "P", "P", "P", "In", "In", "In", "In", "P", "P", "P", "P", "In", "In", "In", "In", "P", "P", "P", "P", "In", "In", "In", "In", "P", "P", "P", "P", "In", "P", "In", "P", "In", "P", "In", "P", "P", "In", "In", "P", "In", "P", "P", "In", "In", "In", "P", "In", "P", "In", "P", "Si", "Si", "Si", "Si", "P", "Si", "Si", "Mo", "Mo", "Mo", "Mo", "Mo", "Mo", "Mo", "Si", "Si", "Si", "Si", "Si", "Si", "Si", "Si", "Si", "Si", "Si", "Si", "Si", "Si", "Mo", "Mo", "Mo", "Mo", "Mo", "Mo", "Mo", "Si", "Si", "Si", "Si", "Si", "Si", "Si", "Si", "Si", "Si", "Si", "Si", "Si", "Si", "Mo", "Mo", "Mo", "Mo", "Mo", "Mo", "Mo", "Si", "Si", "Si", "Si", "Si", "Si", "Si", "Si", "Si", "Si", "Si", "Si", "Si", "Si", "Mo", "Mo", "Mo", "Mo", "Mo", "Mo", "Mo"], "cartesian_positions_angstrom": [[-8.8, -7.004, -18.117], [-8.797, -3.609, -18.064], [-4.616, -1.913, -18.062], [-0.456, -0.246, -18.056], [-8.787, -10.373, -18.059], [-4.62, -5.331, -18.056], [-4.627, -8.661, -18.05], [-6.974, -5.367, -17.176], [-2.82, -3.621, -17.168], [-11.151, -10.367, -17.15], [-6.994, -8.666, -17.136], [-2.801, -6.975, -17.106], [-6.97, -1.88, -17.109], [-2.8, -0.223, -17.072], [-5.241, -0.223, -16.22], [-9.342, -8.648, -16.195], [-5.187, -3.625, -16.181], [-9.356, -5.325, -16.18], [-5.193, -10.334, -16.167], [-5.266, -6.987, -16.164], [-1.033, -1.947, -16.129], [-7.615, -3.673, -15.521], [-3.404, -8.651, -15.331], [-7.696, -6.942, -15.316], [-7.649, -0.195, -15.267], [-3.478, -1.927, -15.261], [-3.512, -5.358, -15.253], [-7.712, -10.398, -15.209], [-4.316, -0.399, -13.885], [-1.687, -3.673, -13.854], [-4.176, -7.114, -13.791], [-8.136, -1.602, -13.561], [-5.561, -9.56, -13.572], [-5.83, -2.981, -13.507], [-9.49, -8.288, -13.391], [-8.454, -6.2, -11.617], [-10.503, -10.111, -11.592], [-6.365, -4.551, -11.526], [-2.056, -4.46, -11.469], [-8.28, -0.026, -11.456], [-4.201, -5.871, -11.456], [-8.452, -11.58, -11.381], [-6.206, -10.338, -11.283], [-4.216, -1.49, -9.479], [-2.076, -2.903, -9.441], [-6.274, -3.052, -9.435], [-8.298, -1.501, -9.387], [-4.129, -7.35, -9.378], [-10.423, -8.86, -9.371], [-8.337, -7.379, -9.336], [-6.223, -8.778, -9.276], [-2.083, -4.384, -7.342], [-4.187, -0.033, -7.325], [-10.431, -10.345, -7.307], [-6.252, -4.431, -7.299], [-8.337, -0.005, -7.292], [-6.262, -10.365, -7.289], [-8.356, -5.879, -7.282], [-4.154, -5.877, -7.283], [-6.262, -2.952, -5.218], [-2.087, -2.952, -5.218], [-6.262, -8.855, -5.218], [-10.436, -8.855, -5.218], [-8.349, -7.38, -5.218], [-4.174, -7.38, -5.218], [-4.174, -1.476, -5.218], [-8.349, -1.476, -5.218], [-4.174, 0.0, -3.131], [0.0, 0.0, -3.131], [-4.174, -5.904, -3.131], [-8.349, -5.904, -3.131], [-6.262, -4.428, -3.131], [-2.087, -4.428, -3.131], [-6.262, -10.331, -3.131], [-10.436, -10.331, -3.131], [-6.262, -8.855, -1.044], [-10.436, -8.855, -1.044], [-2.087, -2.952, -1.044], [-6.262, -2.952, -1.044], [-4.174, -1.476, -1.044], [-8.349, -1.476, -1.044], [-4.174, -7.38, -1.044], [-8.349, -7.38, -1.044], [-4.174, -5.904, 1.044], [-8.349, -5.904, 1.044], [0.0, 0.0, 1.044], [-4.174, 0.0, 1.044], [-6.262, -10.331, 1.044], [-10.436, -10.331, 1.044], [-2.087, -4.428, 1.044], [-6.262, -4.428, 1.044], [-2.087, -2.952, 3.131], [-6.262, -2.952, 3.131], [-10.436, -8.855, 3.131], [-6.262, -8.855, 3.131], [-4.174, -7.38, 3.131], [-8.349, -7.38, 3.131], [-8.349, -1.476, 3.131], [-4.174, -1.476, 3.131], [0.0, 0.0, 5.218], [-4.174, 0.0, 5.218], [-8.349, -5.904, 5.218], [-4.174, -5.904, 5.218], [-2.087, -4.428, 5.218], [-6.262, -4.428, 5.218], [-10.436, -10.331, 5.218], [-6.262, -10.331, 5.218], [-6.3, -2.873, 7.222], [-4.182, -1.486, 7.273], [-2.1, -2.971, 7.3], [-8.389, -7.411, 7.3], [-6.268, -8.826, 7.31], [-8.395, -1.458, 7.312], [-10.428, -8.946, 7.347], [-4.137, -7.391, 7.365], [-6.315, -4.453, 9.205], [-4.073, -5.696, 9.288], [-12.503, -11.776, 9.377], [-6.292, -10.361, 9.364], [-8.413, -5.949, 9.381], [-10.338, -10.46, 9.433], [-2.017, -4.234, 9.514], [-4.067, -0.287, 9.542], [-3.009, -2.371, 11.301], [-10.885, -8.902, 11.42], [-8.57, -7.535, 11.478], [-6.938, -3.633, 11.492], [-8.371, -1.241, 11.692], [-6.658, -9.608, 11.76], [-4.057, -6.318, 11.793], [-4.825, -4.518, 13.127], [-4.848, -11.282, 13.167], [-4.881, -7.857, 13.168], [-9.062, -6.119, 13.174], [-4.845, -1.069, 13.22], [-9.129, -2.783, 13.249], [-9.098, -9.603, 13.426], [-7.329, -7.878, 14.034], [-7.276, -1.111, 14.071], [-7.345, -4.456, 14.078], [-7.359, -11.255, 14.085], [-11.525, -9.554, 14.09], [-3.198, -2.77, 14.102], [-3.12, -6.155, 14.13], [-5.56, -6.155, 14.984], [-1.387, -1.096, 15.016], [-9.739, -7.808, 15.018], [-5.542, -2.785, 15.046], [-9.733, -4.492, 15.063], [-5.542, -9.548, 15.076], [-9.737, -11.297, 15.084], [-7.909, -2.783, 15.961], [-12.092, -11.257, 15.963], [-3.749, -4.493, 15.966], [-7.904, -6.172, 15.963], [-3.744, -7.843, 15.971], [-7.913, -9.536, 15.971], [-3.735, -1.123, 16.023], [-1.956, -2.798, 16.993], [-6.136, -4.491, 16.991], [-10.298, -6.174, 17.008], [-6.136, -7.862, 16.983], [-10.31, -9.546, 16.996], [-6.135, -11.236, 16.988], [-6.129, -1.116, 17.008], [-4.356, -2.808, 17.966], [-8.529, -4.485, 17.955], [-4.355, -6.17, 17.955], [-8.53, -7.855, 17.956], [-4.354, -9.543, 17.958], [-8.531, -11.225, 17.968], [-8.527, -1.112, 17.962], [-6.719, -2.805, 18.936], [-2.541, -4.487, 18.936], [-6.717, -6.169, 18.929], [-10.892, -7.856, 18.934], [-6.716, -9.538, 18.934], [-10.894, -11.225, 18.936], [-2.542, -1.11, 18.939], [-9.114, -2.798, 19.915], [-4.94, -4.488, 19.915], [-9.114, -6.172, 19.915], [-4.94, -7.859, 19.915], [-9.114, -9.544, 19.915], [-4.94, -11.231, 19.914], [-4.94, -1.112, 19.914], [-3.157, -2.805, 20.896], [-7.335, -4.486, 20.896], [-3.158, -6.168, 20.903], [-7.332, -7.855, 20.898], [-11.508, -9.537, 20.898], [-7.33, -11.225, 20.896], [-7.333, -1.11, 20.893], [-5.519, -2.806, 21.866], [-9.695, -4.482, 21.878], [-5.52, -6.167, 21.877], [-9.693, -7.852, 21.876], [-5.52, -9.54, 21.874], [-9.693, -11.222, 21.862], [-1.348, -1.11, 21.87], [-7.924, -2.794, 22.837], [-3.743, -4.488, 22.839], [-7.929, -6.17, 22.822], [-3.742, -7.859, 22.847], [-7.918, -9.542, 22.834], [-12.094, -11.233, 22.841], [-3.75, -1.113, 22.82]]}, "structure_relaxed_in_r2scan": {"lattice_angstrom": [[-8.349, 0.0, 0.0], [-4.174, -11.807, 0.0], [2.561, 5.934, 41.87]], "species": ["Si", "Si", "Si", "Si", "Si", "Si", "Si", "Si", "Si", "Si", "Si", "Si", "Si", "Si", "Mo", "Mo", "Mo", "Mo", "Mo", "Mo", "Mo", "Si", "Si", "P", "Si", "Si", "Si", "Si", "P", "In", "P", "P", "In", "In", "In", "In", "P", "P", "P", "In", "In", "In", "P", "P", "In", "In", "P", "P", "In", "P", "In", "P", "In", "P", "P", "In", "P", "In", "In", "In", "In", "In", "In", "P", "P", "P", "P", "In", "In", "In", "In", "P", "P", "P", "P", "In", "In", "In", "In", "P", "P", "P", "P", "In", "In", "In", "In", "P", "P", "P", "P", "In", "In", "In", "In", "P", "P", "P", "P", "In", "In", "In", "In", "P", "P", "P", "P", "In", "P", "In", "P", "In", "P", "In", "P", "P", "In", "In", "P", "In", "P", "P", "In", "In", "In", "P", "In", "P", "In", "P", "Si", "Si", "Si", "Si", "P", "Si", "Si", "Mo", "Mo", "Mo", "Mo", "Mo", "Mo", "Mo", "Si", "Si", "Si", "Si", "Si", "Si", "Si", "Si", "Si", "Si", "Si", "Si", "Si", "Si", "Mo", "Mo", "Mo", "Mo", "Mo", "Mo", "Mo", "Si", "Si", "Si", "Si", "Si", "Si", "Si", "Si", "Si", "Si", "Si", "Si", "Si", "Si", "Mo", "Mo", "Mo", "Mo", "Mo", "Mo", "Mo", "Si", "Si", "Si", "Si", "Si", "Si", "Si", "Si", "Si", "Si", "Si", "Si", "Si", "Si", "Mo", "Mo", "Mo", "Mo", "Mo", "Mo", "Mo"], "cartesian_positions_angstrom": [[-8.753, -7.093, -18.067], [-8.748, -3.717, -18.023], [-4.573, -2.019, -18.03], [-0.409, -0.338, -18.026], [-8.738, -10.458, -18.039], [-4.57, -5.422, -18.054], [-4.578, -8.765, -18.031], [-6.93, -5.482, -17.109], [-2.76, -3.735, -17.134], [-11.097, -10.458, -17.114], [-6.956, -8.71, -17.112], [-2.768, -7.068, -17.079], [-6.943, -1.993, -17.081], [-2.76, -0.371, -17.047], [-5.176, -0.343, -16.141], [-9.33, -8.729, -16.157], [-5.163, -3.73, -16.177], [-9.321, -5.409, -16.109], [-5.194, -10.407, -16.122], [-5.153, -7.083, -16.175], [-1.002, -2.037, -16.092], [-7.562, -3.783, -15.464], [-3.417, -8.798, -15.281], [-7.624, -7.125, -15.148], [-7.646, -0.276, -15.249], [-3.457, -2.086, -15.24], [-3.496, -5.424, -15.232], [-7.657, -10.441, -15.398], [-4.51, -0.909, -13.699], [-1.635, -3.774, -13.8], [-4.053, -7.109, -13.675], [-8.252, -1.63, -13.569], [-6.041, -8.87, -13.724], [-5.966, -3.004, -13.412], [-9.776, -8.294, -13.332], [-8.519, -6.242, -11.648], [-10.485, -10.161, -11.565], [-6.401, -4.591, -11.473], [-2.066, -4.449, -11.416], [-8.375, 0.094, -11.58], [-4.204, -5.845, -11.368], [-8.35, -11.547, -11.454], [-6.226, -10.134, -11.479], [-4.213, -1.432, -9.5], [-2.082, -2.849, -9.421], [-6.305, -2.973, -9.464], [-8.336, -1.402, -9.469], [-4.138, -7.365, -9.333], [-10.428, -8.878, -9.365], [-8.356, -7.383, -9.34], [-6.242, -8.791, -9.311], [-2.084, -4.37, -7.338], [-4.188, -0.028, -7.333], [-10.439, -10.35, -7.288], [-6.263, -4.392, -7.322], [-8.347, -0.006, -7.313], [-6.269, -10.355, -7.297], [-8.356, -5.87, -7.299], [-4.165, -5.856, -7.282], [-6.262, -2.952, -5.218], [-2.087, -2.952, -5.218], [-6.262, -8.855, -5.218], [-10.436, -8.855, -5.218], [-8.349, -7.38, -5.218], [-4.174, -7.38, -5.218], [-4.174, -1.476, -5.218], [-8.349, -1.476, -5.218], [-4.174, 0.0, -3.131], [0.0, 0.0, -3.131], [-4.174, -5.904, -3.131], [-8.349, -5.904, -3.131], [-6.262, -4.428, -3.131], [-2.087, -4.428, -3.131], [-6.262, -10.331, -3.131], [-10.436, -10.331, -3.131], [-6.262, -8.855, -1.044], [-10.436, -8.855, -1.044], [-2.087, -2.952, -1.044], [-6.262, -2.952, -1.044], [-4.174, -1.476, -1.044], [-8.349, -1.476, -1.044], [-4.174, -7.38, -1.044], [-8.349, -7.38, -1.044], [-4.174, -5.904, 1.044], [-8.349, -5.904, 1.044], [0.0, 0.0, 1.044], [-4.174, 0.0, 1.044], [-6.262, -10.331, 1.044], [-10.436, -10.331, 1.044], [-2.087, -4.428, 1.044], [-6.262, -4.428, 1.044], [-2.087, -2.952, 3.131], [-6.262, -2.952, 3.131], [-10.436, -8.855, 3.131], [-6.262, -8.855, 3.131], [-4.174, -7.38, 3.131], [-8.349, -7.38, 3.131], [-8.349, -1.476, 3.131], [-4.174, -1.476, 3.131], [0.0, 0.0, 5.218], [-4.174, 0.0, 5.218], [-8.349, -5.904, 5.218], [-4.174, -5.904, 5.218], [-2.087, -4.428, 5.218], [-6.262, -4.428, 5.218], [-10.436, -10.331, 5.218], [-6.262, -10.331, 5.218], [-6.275, -2.891, 7.252], [-4.166, -1.481, 7.278], [-2.096, -2.977, 7.305], [-8.354, -7.321, 7.364], [-6.262, -8.782, 7.291], [-8.381, -1.472, 7.282], [-10.395, -8.885, 7.349], [-4.141, -7.34, 7.382], [-6.29, -4.248, 9.405], [-4.168, -5.666, 9.356], [-12.486, -11.731, 9.297], [-6.277, -10.341, 9.329], [-8.317, -5.826, 9.48], [-10.289, -10.477, 9.387], [-2.035, -4.273, 9.492], [-3.998, -0.325, 9.579], [-2.731, -2.388, 11.254], [-10.713, -8.896, 11.333], [-8.425, -7.524, 11.493], [-6.464, -2.96, 11.642], [-8.442, -1.193, 11.601], [-6.692, -9.663, 11.718], [-3.819, -6.802, 11.618], [-4.838, -4.515, 13.325], [-4.826, -11.307, 13.155], [-4.867, -7.973, 13.165], [-9.026, -6.163, 13.172], [-4.875, -1.203, 13.07], [-9.082, -2.874, 13.204], [-9.112, -9.665, 13.386], [-7.322, -7.923, 14.015], [-7.344, -1.16, 14.099], [-7.304, -4.484, 14.045], [-7.35, -11.292, 14.032], [-11.51, -9.614, 14.1], [-3.167, -2.805, 14.081], [-3.147, -6.228, 14.062], [-5.564, -6.255, 14.969], [-1.381, -1.142, 15.003], [-9.729, -7.876, 15.006], [-5.542, -2.785, 15.036], [-9.748, -4.533, 15.038], [-5.562, -9.617, 15.057], [-9.741, -11.364, 15.031], [-7.919, -2.836, 15.954], [-12.1, -11.3, 15.978], [-3.758, -4.53, 15.963], [-7.912, -6.218, 15.949], [-3.748, -7.898, 15.953], [-7.922, -9.597, 15.947], [-3.743, -1.165, 15.991], [-1.977, -2.846, 16.972], [-6.161, -4.538, 16.964], [-10.322, -6.223, 16.962], [-6.151, -7.903, 16.96], [-10.324, -9.589, 16.972], [-6.161, -11.285, 16.967], [-6.149, -1.16, 16.993], [-4.383, -2.845, 17.95], [-8.557, -4.531, 17.943], [-4.385, -6.218, 17.938], [-8.553, -7.904, 17.942], [-4.382, -9.586, 17.944], [-8.56, -11.273, 17.946], [-8.558, -1.158, 17.951], [-6.742, -2.852, 18.909], [-2.565, -4.529, 18.909], [-6.74, -6.214, 18.905], [-10.915, -7.903, 18.904], [-6.74, -9.585, 18.907], [-10.914, -11.27, 18.914], [-2.566, -1.157, 18.916], [-9.141, -2.846, 19.897], [-4.967, -4.532, 19.897], [-9.141, -6.217, 19.897], [-4.967, -7.901, 19.897], [-9.141, -9.583, 19.897], [-4.967, -11.273, 19.897], [-4.967, -1.154, 19.897], [-3.192, -2.852, 20.886], [-7.369, -4.529, 20.886], [-3.194, -6.214, 20.889], [-7.368, -7.903, 20.89], [-11.542, -9.585, 20.887], [-7.368, -11.27, 20.881], [-7.368, -1.157, 20.879], [-5.551, -2.841, 21.845], [-9.726, -4.527, 21.852], [-5.55, -6.214, 21.855], [-9.729, -7.901, 21.852], [-5.553, -9.582, 21.85], [-9.723, -11.27, 21.848], [-1.376, -1.155, 21.843], [-7.958, -2.842, 22.822], [-3.774, -4.534, 22.83], [-7.962, -6.22, 22.831], [-3.783, -7.9, 22.834], [-7.959, -9.586, 22.822], [-12.122, -11.282, 22.826], [-3.785, -1.156, 22.801]]}}, {"contact_face": "(001)", "contact_strains_percent": [6.5, 0.4], "area_angstrom2": 98.6, "formula": "In56Mo36P58Si55", "electron_barrier_eV": 0.34, "hole_barrier_eV": 1.0, "interface_energy_J_per_m2": 1.66, "k_mesh": [4, 4, 1], "largest_force_eV_per_angstrom": 0.052, "relaxation_settled": true, "thickest_mixed_layer_angstrom": 0.3, "contact_atoms": 91, "contact_atoms_over_3.6_angstrom_from_the_semiconductors": 55, "structure_from_the_learned_potential": {"lattice_angstrom": [[8.349, 5.904, 0.0], [-8.349, 5.904, 0.0], [-4.816, 1.592, 42.334]], "species": ["Si", "Si", "Si", "Si", "Si", "Si", "Si", "Si", "Si", "Si", "Si", "Si", "Si", "Si", "Si", "Si", "Si", "Si", "Mo", "Mo", "Mo", "Mo", "Mo", "Mo", "Mo", "Mo", "Mo", "P", "P", "P", "P", "P", "P", "In", "In", "In", "In", "In", "In", "In", "P", "P", "In", "P", "P", "P", "In", "P", "P", "P", "In", "In", "In", "In", "P", "In", "In", "P", "In", "P", "P", "In", "In", "In", "In", "P", "P", "P", "P", "In", "In", "In", "In", "P", "P", "P", "P", "In", "In", "In", "In", "P", "P", "P", "P", "In", "In", "In", "In", "P", "P", "P", "P", "In", "In", "In", "In", "P", "P", "P", "P", "In", "In", "In", "In", "P", "P", "P", "P", "P", "P", "P", "In", "In", "In", "In", "P", "In", "In", "In", "P", "P", "P", "P", "In", "P", "P", "P", "In", "In", "In", "In", "P", "In", "In", "In", "In", "Si", "P", "P", "P", "P", "Mo", "Mo", "Mo", "Mo", "Mo", "Mo", "Mo", "Mo", "Mo", "Si", "Si", "Si", "Si", "Si", "Si", "Si", "Si", "Si", "Si", "Si", "Si", "Si", "Si", "Si", "Si", "Si", "Si", "Mo", "Mo", "Mo", "Mo", "Mo", "Mo", "Mo", "Mo", "Mo", "Si", "Si", "Si", "Si", "Si", "Si", "Si", "Si", "Si", "Si", "Si", "Si", "Si", "Si", "Si", "Si", "Si", "Si", "Mo", "Mo", "Mo", "Mo", "Mo", "Mo", "Mo", "Mo", "Mo"], "cartesian_positions_angstrom": [[0.962, 9.978, -18.038], [-5.522, 6.717, -18.026], [-0.858, 7.412, -18.015], [-2.742, 4.718, -18.02], [4.671, 3.44, -18.015], [6.52, 6.057, -18.013], [0.046, 2.798, -18.012], [3.747, 8.047, -17.991], [1.886, 5.402, -17.988], [-3.177, 7.027, -16.812], [0.483, 0.511, -16.802], [4.188, 5.733, -16.756], [-0.428, 5.093, -16.751], [-2.243, 2.408, -16.657], [-5.061, 4.408, -16.658], [1.45, 7.685, -16.646], [2.358, 3.09, -16.637], [-1.392, 9.708, -16.61], [0.978, 10.117, -15.543], [-5.538, 6.7, -15.529], [-2.647, 4.81, -15.512], [6.526, 6.068, -15.501], [-0.938, 7.31, -15.493], [0.04, 2.773, -15.475], [4.65, 3.444, -15.456], [3.72, 7.93, -15.431], [1.873, 5.442, -15.362], [-3.344, 6.918, -14.457], [0.426, 0.445, -14.34], [4.332, 5.67, -14.295], [-0.384, 5.032, -14.22], [0.225, 8.696, -13.76], [1.978, 7.377, -13.727], [-2.301, 2.547, -13.716], [-5.043, 4.31, -13.674], [2.328, 3.026, -13.651], [-2.25, 8.957, -13.02], [0.098, 0.276, -11.65], [-0.148, 5.695, -11.618], [4.363, 5.75, -11.576], [2.116, 7.002, -11.535], [2.196, 1.73, -11.414], [-4.323, 5.831, -11.408], [-2.097, 1.564, -11.388], [-2.173, 7.194, -11.181], [0.026, 10.376, -9.616], [2.041, 8.785, -9.546], [-0.018, 4.413, -9.386], [4.252, 4.435, -9.37], [-4.245, 4.364, -9.32], [-2.114, 2.98, -9.284], [2.12, 3.04, -9.282], [-2.034, 8.853, -9.278], [0.028, 11.745, -7.38], [2.069, 7.396, -7.365], [0.01, 5.902, -7.303], [4.172, 5.937, -7.296], [-6.268, 7.372, -7.29], [-4.194, 5.904, -7.287], [6.294, 7.34, -7.275], [-2.078, 7.352, -7.244], [-2.087, 8.855, -5.218], [2.087, 2.952, -5.218], [2.087, 8.855, -5.218], [-2.087, 2.952, -5.218], [-4.174, 4.428, -5.218], [0.0, 10.331, -5.218], [0.0, 4.428, -5.218], [4.174, 4.428, -5.218], [0.0, 0.0, -3.131], [4.174, 5.904, -3.131], [-4.174, 5.904, -3.131], [0.0, 5.904, -3.131], [-2.087, 7.38, -3.131], [-6.262, 7.38, -3.131], [2.087, 7.38, -3.131], [6.262, 7.38, -3.131], [2.087, 2.952, -1.044], [-2.087, 2.952, -1.044], [-2.087, 8.855, -1.044], [2.087, 8.855, -1.044], [0.0, 10.331, -1.044], [4.174, 4.428, -1.044], [-4.174, 4.428, -1.044], [0.0, 4.428, -1.044], [4.174, 5.904, 1.044], [0.0, 5.904, 1.044], [-8.349, 5.904, 1.044], [-4.174, 5.904, 1.044], [-6.262, 7.38, 1.044], [6.262, 7.38, 1.044], [-2.087, 7.38, 1.044], [2.087, 7.38, 1.044], [-2.087, 2.952, 3.131], [2.087, 8.855, 3.131], [2.087, 2.952, 3.131], [-2.087, 8.855, 3.131], [4.174, 4.428, 3.131], [0.0, 4.428, 3.131], [0.0, 10.331, 3.131], [-4.174, 4.428, 3.131], [0.0, 5.904, 5.218], [-4.174, 5.904, 5.218], [4.174, 5.904, 5.218], [0.0, 0.0, 5.218], [6.262, 7.38, 5.218], [2.087, 7.38, 5.218], [-6.262, 7.38, 5.218], [-2.087, 7.38, 5.218], [0.009, 4.386, 7.26], [4.168, 4.398, 7.264], [-0.014, 10.329, 7.293], [2.08, 8.878, 7.298], [-2.106, 2.968, 7.301], [-2.098, 8.838, 7.306], [2.097, 2.908, 7.344], [-4.185, 4.454, 7.372], [4.176, 5.967, 9.247], [-0.042, 5.901, 9.287], [0.007, 11.806, 9.369], [2.043, 7.346, 9.354], [-2.08, 1.485, 9.388], [-2.12, 7.355, 9.391], [-6.244, 7.384, 9.506], [-4.213, 5.844, 9.558], [-0.028, 4.325, 11.271], [4.276, 4.551, 11.316], [0.044, 10.38, 11.463], [-2.087, 8.841, 11.507], [-2.153, 2.878, 11.536], [2.188, 3.065, 11.547], [1.941, 8.649, 11.547], [-4.327, 4.254, 11.685], [-7.585, 6.134, 13.465], [-2.901, 6.926, 13.519], [4.462, 5.7, 13.562], [-0.177, 5.161, 13.615], [-4.714, 4.481, 14.033], [1.754, 7.631, 14.062], [-1.979, 2.367, 14.135], [2.601, 3.063, 14.2], [-1.122, 9.655, 14.318], [4.012, 8.038, 15.284], [-5.265, 6.705, 15.299], [0.32, 2.698, 15.316], [1.313, 9.838, 15.339], [2.175, 5.365, 15.345], [6.797, 6.016, 15.345], [-0.517, 7.437, 15.356], [-2.484, 4.611, 15.354], [-3.403, 9.294, 15.372], [-2.943, 7.004, 16.484], [-7.557, 6.347, 16.483], [-0.109, 4.996, 16.508], [4.497, 5.674, 16.509], [-4.75, 4.359, 16.573], [1.704, 7.654, 16.616], [-2.015, 2.421, 16.622], [2.635, 3.077, 16.635], [-1.036, 9.607, 16.674], [-5.237, 6.657, 17.847], [0.319, 2.721, 17.852], [4.03, 7.967, 17.857], [-2.449, 4.728, 17.857], [-0.61, 7.292, 17.864], [1.284, 9.968, 17.867], [2.182, 5.368, 17.868], [6.817, 6.018, 17.867], [-3.388, 9.294, 17.869], [2.642, 3.059, 19.17], [4.498, 5.685, 19.155], [-1.995, 2.402, 19.167], [-2.92, 6.997, 19.152], [-1.062, 9.622, 19.178], [-7.558, 6.337, 19.146], [-0.138, 5.026, 19.153], [1.72, 7.652, 19.172], [-4.772, 4.375, 19.155], [2.179, 5.357, 20.439], [4.037, 7.984, 20.425], [-2.456, 4.702, 20.432], [-3.384, 9.292, 20.435], [6.822, 6.015, 20.435], [0.326, 2.734, 20.421], [-0.602, 7.326, 20.428], [1.256, 9.95, 20.436], [-5.238, 6.67, 20.422], [2.645, 3.06, 21.759], [4.502, 5.69, 21.748], [-1.994, 2.407, 21.756], [-2.92, 6.996, 21.753], [-1.062, 9.621, 21.767], [-7.556, 6.342, 21.747], [-0.141, 5.031, 21.751], [1.716, 7.657, 21.759], [-4.776, 4.375, 21.755], [-5.23, 6.669, 23.017], [-3.38, 9.287, 23.04], [6.828, 6.006, 23.026], [-2.46, 4.707, 23.034], [-0.612, 7.322, 23.029], [1.255, 9.947, 23.032], [0.326, 2.736, 23.006], [2.173, 5.357, 23.036], [4.03, 7.988, 23.002]]}, "structure_relaxed_in_r2scan": {"lattice_angstrom": [[8.349, 5.904, 0.0], [-8.349, 5.904, 0.0], [-4.821, 1.608, 42.336]], "species": ["Si", "Si", "Si", "Si", "Si", "Si", "Si", "Si", "Si", "Si", "Si", "Si", "Si", "Si", "Si", "Si", "Si", "Si", "Mo", "Mo", "Mo", "Mo", "Mo", "Mo", "Mo", "Mo", "Mo", "P", "P", "P", "P", "P", "P", "In", "In", "In", "In", "In", "In", "In", "P", "P", "In", "P", "P", "P", "In", "P", "P", "P", "In", "In", "In", "In", "P", "In", "In", "P", "In", "P", "P", "In", "In", "In", "In", "P", "P", "P", "P", "In", "In", "In", "In", "P", "P", "P", "P", "In", "In", "In", "In", "P", "P", "P", "P", "In", "In", "In", "In", "P", "P", "P", "P", "In", "In", "In", "In", "P", "P", "P", "P", "In", "In", "In", "In", "P", "P", "P", "P", "P", "P", "P", "In", "In", "In", "In", "P", "In", "In", "In", "P", "P", "P", "P", "In", "P", "P", "P", "In", "In", "In", "In", "P", "In", "In", "In", "In", "Si", "P", "P", "P", "P", "Mo", "Mo", "Mo", "Mo", "Mo", "Mo", "Mo", "Mo", "Mo", "Si", "Si", "Si", "Si", "Si", "Si", "Si", "Si", "Si", "Si", "Si", "Si", "Si", "Si", "Si", "Si", "Si", "Si", "Mo", "Mo", "Mo", "Mo", "Mo", "Mo", "Mo", "Mo", "Mo", "Si", "Si", "Si", "Si", "Si", "Si", "Si", "Si", "Si", "Si", "Si", "Si", "Si", "Si", "Si", "Si", "Si", "Si", "Mo", "Mo", "Mo", "Mo", "Mo", "Mo", "Mo", "Mo", "Mo"], "cartesian_positions_angstrom": [[0.978, 9.981, -18.056], [-5.518, 6.714, -18.037], [-0.839, 7.407, -18.034], [-2.723, 4.721, -18.029], [4.689, 3.444, -18.022], [6.537, 6.054, -18.011], [0.054, 2.799, -18.02], [3.763, 8.045, -18.013], [1.905, 5.41, -18.007], [-3.159, 7.01, -16.806], [0.485, 0.509, -16.795], [4.194, 5.735, -16.751], [-0.412, 5.084, -16.739], [-2.225, 2.396, -16.65], [-5.036, 4.405, -16.659], [1.467, 7.699, -16.651], [2.38, 3.067, -16.645], [-1.368, 9.711, -16.611], [1.015, 10.103, -15.545], [-5.541, 6.693, -15.515], [-2.634, 4.823, -15.5], [6.541, 6.052, -15.478], [-0.876, 7.312, -15.482], [0.07, 2.799, -15.481], [4.652, 3.432, -15.452], [3.75, 7.962, -15.447], [1.903, 5.451, -15.311], [-3.314, 6.985, -14.482], [0.422, 0.433, -14.356], [4.282, 5.678, -14.294], [-0.342, 5.064, -14.188], [0.256, 8.69, -13.773], [2.022, 7.393, -13.709], [-2.301, 2.57, -13.723], [-4.977, 4.284, -13.659], [2.371, 3.07, -13.623], [-2.254, 9.123, -12.96], [0.046, 0.225, -11.665], [-0.174, 5.732, -11.6], [4.383, 5.724, -11.581], [2.116, 6.989, -11.53], [2.138, 1.716, -11.445], [-4.362, 5.834, -11.403], [-2.106, 1.575, -11.415], [-2.214, 7.2, -11.244], [0.005, 10.36, -9.599], [2.034, 8.787, -9.542], [-0.034, 4.421, -9.393], [4.235, 4.422, -9.364], [-4.26, 4.375, -9.318], [-2.13, 2.99, -9.306], [2.101, 3.037, -9.308], [-2.058, 8.823, -9.3], [0.015, 11.744, -7.386], [2.064, 7.395, -7.36], [0.003, 5.9, -7.306], [4.168, 5.932, -7.302], [-6.284, 7.377, -7.297], [-4.207, 5.907, -7.288], [6.283, 7.351, -7.286], [-2.089, 7.348, -7.244], [-2.087, 8.855, -5.218], [2.087, 2.952, -5.218], [2.087, 8.855, -5.218], [-2.087, 2.952, -5.218], [-4.174, 4.428, -5.218], [0.0, 10.331, -5.218], [0.0, 4.428, -5.218], [4.174, 4.428, -5.218], [0.0, 0.0, -3.131], [4.174, 5.904, -3.131], [-4.174, 5.904, -3.131], [0.0, 5.904, -3.131], [-2.087, 7.38, -3.131], [-6.262, 7.38, -3.131], [2.087, 7.38, -3.131], [6.262, 7.38, -3.131], [2.087, 2.952, -1.044], [-2.087, 2.952, -1.044], [-2.087, 8.855, -1.044], [2.087, 8.855, -1.044], [0.0, 10.331, -1.044], [4.174, 4.428, -1.044], [-4.174, 4.428, -1.044], [0.0, 4.428, -1.044], [4.174, 5.904, 1.044], [0.0, 5.904, 1.044], [-8.349, 5.904, 1.044], [-4.174, 5.904, 1.044], [-6.262, 7.38, 1.044], [6.262, 7.38, 1.044], [-2.087, 7.38, 1.044], [2.087, 7.38, 1.044], [-2.087, 2.952, 3.131], [2.087, 8.855, 3.131], [2.087, 2.952, 3.131], [-2.087, 8.855, 3.131], [4.174, 4.428, 3.131], [0.0, 4.428, 3.131], [0.0, 10.331, 3.131], [-4.174, 4.428, 3.131], [0.0, 5.904, 5.218], [-4.174, 5.904, 5.218], [4.174, 5.904, 5.218], [0.0, 0.0, 5.218], [6.262, 7.38, 5.218], [2.087, 7.38, 5.218], [-6.262, 7.38, 5.218], [-2.087, 7.38, 5.218], [0.006, 4.382, 7.263], [4.153, 4.402, 7.273], [-0.025, 10.328, 7.3], [2.069, 8.868, 7.304], [-2.101, 2.955, 7.311], [-2.11, 8.839, 7.303], [2.088, 2.895, 7.356], [-4.192, 4.433, 7.358], [4.172, 5.964, 9.271], [-0.047, 5.895, 9.297], [-0.009, 11.756, 9.42], [2.034, 7.342, 9.36], [-2.079, 1.47, 9.397], [-2.148, 7.317, 9.35], [-6.264, 7.352, 9.505], [-4.23, 5.815, 9.542], [-0.041, 4.333, 11.294], [4.226, 4.54, 11.336], [-0.06, 10.303, 11.514], [-2.177, 8.77, 11.462], [-2.158, 2.877, 11.535], [2.142, 3.02, 11.565], [1.892, 8.652, 11.541], [-4.355, 4.233, 11.686], [-7.604, 6.242, 13.383], [-2.888, 6.887, 13.5], [4.45, 5.778, 13.535], [-0.192, 5.197, 13.626], [-4.679, 4.485, 14.018], [1.8, 7.644, 14.051], [-1.99, 2.392, 14.117], [2.606, 3.074, 14.203], [-1.063, 9.718, 14.363], [4.028, 8.057, 15.262], [-5.256, 6.723, 15.309], [0.328, 2.719, 15.336], [1.351, 9.88, 15.327], [2.181, 5.387, 15.35], [6.782, 6.074, 15.339], [-0.497, 7.465, 15.356], [-2.445, 4.641, 15.359], [-3.388, 9.316, 15.362], [-2.93, 7.018, 16.48], [-7.55, 6.384, 16.488], [-0.092, 5.006, 16.522], [4.502, 5.677, 16.512], [-4.716, 4.374, 16.57], [1.737, 7.675, 16.605], [-1.997, 2.447, 16.619], [2.628, 3.081, 16.626], [-1.031, 9.618, 16.67], [-5.223, 6.68, 17.863], [0.332, 2.744, 17.867], [4.051, 7.994, 17.869], [-2.437, 4.75, 17.876], [-0.59, 7.317, 17.877], [1.291, 9.986, 17.877], [2.193, 5.384, 17.88], [6.827, 6.042, 17.882], [-3.381, 9.313, 17.874], [2.656, 3.079, 19.178], [4.508, 5.708, 19.146], [-1.985, 2.423, 19.174], [-2.904, 7.023, 19.146], [-1.048, 9.648, 19.172], [-7.547, 6.356, 19.137], [-0.125, 5.049, 19.154], [1.737, 7.676, 19.174], [-4.76, 4.397, 19.154], [2.193, 5.375, 20.433], [4.047, 8.0, 20.42], [-2.445, 4.72, 20.426], [-3.374, 9.311, 20.427], [6.831, 6.04, 20.43], [0.338, 2.75, 20.416], [-0.588, 7.343, 20.421], [1.276, 9.968, 20.429], [-5.225, 6.692, 20.417], [2.656, 3.077, 21.768], [4.516, 5.708, 21.762], [-1.984, 2.426, 21.766], [-2.913, 7.012, 21.761], [-1.048, 9.637, 21.776], [-7.54, 6.353, 21.759], [-0.132, 5.054, 21.764], [1.72, 7.677, 21.772], [-4.767, 4.394, 21.764], [-5.215, 6.687, 23.021], [-3.364, 9.305, 23.051], [6.844, 6.032, 23.032], [-2.456, 4.732, 23.046], [-0.597, 7.337, 23.03], [1.263, 9.968, 23.039], [0.337, 2.756, 23.018], [2.184, 5.376, 23.05], [4.041, 8.005, 23.006]]}}, {"contact_face": "(103)", "contact_strains_percent": [4.3, -4.7], "area_angstrom2": 98.6, "formula": "In52Mo35P53Si70", "electron_barrier_eV": 0.6, "hole_barrier_eV": 0.73, "interface_energy_J_per_m2": 1.84, "rough_electron_barriers_at_the_semiconductors_upper_and_lower_faces_from_the_field_in_its_middle_eV": [0.54, 0.66], "k_mesh": [4, 4, 1], "largest_force_eV_per_angstrom": 0.089, "relaxation_settled": true, "thickest_mixed_layer_angstrom": 0.0, "contact_atoms": 105, "contact_atoms_over_3.6_angstrom_from_the_semiconductors": 69, "structure_from_the_learned_potential": {"lattice_angstrom": [[8.349, 5.904, 0.0], [-8.349, 5.904, 0.0], [5.897, 1.111, 41.58]], "species": ["Si", "Si", "Si", "Si", "Si", "Si", "Si", "Si", "Mo", "Mo", "Si", "Si", "Mo", "Mo", "Mo", "Si", "Si", "Si", "Si", "Si", "Mo", "Mo", "Mo", "Mo", "Si", "Si", "Si", "Si", "Si", "Mo", "P", "P", "P", "P", "In", "In", "In", "In", "In", "In", "In", "In", "P", "P", "P", "P", "P", "P", "In", "In", "P", "P", "In", "In", "In", "In", "P", "P", "In", "In", "P", "P", "In", "In", "In", "In", "P", "P", "P", "P", "In", "In", "In", "In", "P", "P", "P", "P", "In", "In", "In", "In", "P", "P", "P", "P", "In", "In", "In", "In", "P", "P", "P", "P", "In", "In", "In", "In", "P", "P", "P", "P", "In", "In", "In", "In", "P", "P", "P", "P", "P", "In", "P", "In", "In", "In", "P", "P", "P", "P", "In", "In", "In", "P", "P", "In", "P", "In", "In", "In", "In", "P", "P", "P", "P", "Mo", "Si", "Si", "Si", "Si", "Si", "Si", "Mo", "Mo", "Si", "Mo", "Si", "Si", "Si", "Mo", "Mo", "Mo", "Si", "Mo", "Si", "Mo", "Mo", "Si", "Si", "Si", "Si", "Si", "Si", "Si", "Si", "Si", "Si", "Si", "Si", "Si", "Mo", "Mo", "Mo", "Mo", "Mo", "Si", "Si", "Si", "Si", "Si", "Si", "Si", "Si", "Si", "Si", "Mo", "Mo", "Mo", "Mo", "Mo", "Si", "Si", "Si", "Si", "Si", "Si", "Si", "Si", "Si", "Si", "Mo", "Mo", "Mo", "Mo", "Mo", "Si", "Si", "Si", "Si", "Si"], "cartesian_positions_angstrom": [[-2.512, 5.148, -17.755], [-5.821, 5.148, -17.756], [4.183, 5.158, -17.735], [0.794, 5.182, -17.718], [-0.777, 11.086, -17.72], [-4.165, 3.191, -17.712], [0.843, 9.123, -17.699], [-0.825, 3.219, -17.699], [0.846, 1.237, -17.729], [-0.83, 7.141, -17.73], [2.492, 3.222, -17.648], [-2.475, 9.126, -17.65], [-4.167, 7.154, -17.706], [2.514, 7.132, -17.678], [5.853, 7.131, -17.678], [-4.17, 5.578, -15.786], [5.876, 5.478, -15.78], [2.486, 5.479, -15.779], [-5.905, 7.492, -15.75], [-2.431, 7.492, -15.751], [-2.561, 3.583, -15.744], [2.577, 9.488, -15.743], [-0.796, 9.537, -15.731], [0.81, 3.634, -15.728], [-1.009, 5.521, -15.712], [-7.33, 5.517, -15.711], [0.855, 7.601, -15.694], [-0.837, 1.693, -15.695], [4.184, 7.558, -15.656], [4.182, 3.604, -15.663], [0.714, 5.791, -14.262], [7.642, 5.786, -14.26], [4.179, 5.739, -14.205], [-4.158, 4.472, -13.904], [-2.368, 8.823, -13.43], [2.396, 2.921, -13.427], [-1.26, 3.407, -13.189], [1.315, 9.314, -13.182], [0.117, 11.596, -11.6], [-0.094, 5.695, -11.597], [4.187, 6.249, -11.554], [-4.162, 5.806, -11.559], [-1.883, 1.509, -11.448], [1.911, 7.413, -11.444], [-2.109, 7.325, -11.433], [-6.215, 7.322, -11.434], [4.183, 4.509, -9.566], [-4.166, 4.361, -9.437], [-2.105, 8.882, -9.384], [2.119, 2.978, -9.386], [-0.006, 10.328, -9.349], [0.024, 4.426, -9.346], [2.049, 8.822, -9.339], [-2.033, 2.918, -9.342], [4.179, 5.867, -7.343], [-4.171, 5.873, -7.338], [-2.105, 7.384, -7.317], [-6.235, 7.384, -7.318], [8.354, 5.922, -7.29], [0.0, 5.923, -7.288], [2.106, 7.354, -7.272], [6.254, 7.356, -7.274], [-2.087, 8.855, -5.218], [2.087, 2.952, -5.218], [2.087, 8.855, -5.218], [-2.087, 2.952, -5.218], [-4.174, 4.428, -5.218], [0.0, 10.331, -5.218], [0.0, 4.428, -5.218], [4.174, 4.428, -5.218], [0.0, 0.0, -3.131], [4.174, 5.904, -3.131], [-4.174, 5.904, -3.131], [0.0, 5.904, -3.131], [-2.087, 7.38, -3.131], [-6.262, 7.38, -3.131], [2.087, 7.38, -3.131], [6.262, 7.38, -3.131], [2.087, 2.952, -1.044], [-2.087, 2.952, -1.044], [-2.087, 8.855, -1.044], [2.087, 8.855, -1.044], [0.0, 10.331, -1.044], [4.174, 4.428, -1.044], [-4.174, 4.428, -1.044], [0.0, 4.428, -1.044], [4.174, 5.904, 1.044], [0.0, 5.904, 1.044], [-8.349, 5.904, 1.044], [-4.174, 5.904, 1.044], [-6.262, 7.38, 1.044], [6.262, 7.38, 1.044], [-2.087, 7.38, 1.044], [2.087, 7.38, 1.044], [-2.087, 2.952, 3.131], [2.087, 8.855, 3.131], [2.087, 2.952, 3.131], [-2.087, 8.855, 3.131], [4.174, 4.428, 3.131], [0.0, 4.428, 3.131], [0.0, 10.331, 3.131], [-4.174, 4.428, 3.131], [0.0, 5.904, 5.218], [-4.174, 5.904, 5.218], [4.174, 5.904, 5.218], [0.0, 0.0, 5.218], [6.262, 7.38, 5.218], [2.087, 7.38, 5.218], [-6.262, 7.38, 5.218], [-2.087, 7.38, 5.218], [-0.019, 4.361, 7.216], [-2.149, 2.972, 7.259], [4.194, 4.395, 7.28], [2.081, 8.892, 7.287], [2.096, 2.922, 7.312], [-2.065, 8.82, 7.361], [-4.201, 4.504, 7.364], [-0.007, 10.374, 7.41], [2.064, 7.24, 9.24], [-2.157, 1.599, 9.389], [-0.016, 0.189, 9.449], [0.036, 5.611, 9.442], [4.224, 5.819, 9.45], [-1.945, 7.358, 9.508], [2.126, 1.637, 9.517], [-4.101, 5.821, 9.671], [-1.475, 8.876, 11.091], [-3.112, 3.32, 11.182], [0.64, 3.32, 11.189], [4.084, 3.438, 11.202], [1.236, 8.407, 11.311], [0.022, 0.184, 12.301], [-4.916, 6.132, 12.343], [4.912, 6.156, 12.356], [-1.47, 6.025, 12.354], [-1.594, 8.271, 13.748], [-4.938, 4.275, 13.753], [1.735, 4.317, 13.763], [0.065, 10.195, 13.774], [0.259, 6.346, 13.794], [-1.602, 4.266, 13.798], [3.204, 6.374, 13.819], [0.058, 2.35, 13.821], [-4.926, 8.267, 13.824], [5.062, 4.315, 13.83], [-3.296, 2.37, 13.855], [6.706, 6.404, 13.866], [-6.62, 6.405, 13.874], [-3.232, 6.385, 13.867], [1.724, 8.33, 13.944], [-1.612, 10.646, 15.788], [-6.62, 4.765, 15.808], [1.732, 2.761, 15.75], [-3.268, 4.755, 15.809], [-3.265, 8.643, 15.758], [3.398, 4.74, 15.823], [0.074, 4.735, 15.825], [-1.616, 2.748, 15.781], [0.036, 8.669, 15.785], [3.42, 8.678, 15.807], [-1.55, 6.695, 15.8], [5.022, 6.7, 15.826], [-4.935, 6.71, 15.84], [0.056, 0.809, 15.844], [1.728, 6.741, 15.898], [-4.947, 5.122, 17.806], [-1.604, 5.122, 17.805], [0.062, 11.024, 17.805], [1.732, 5.11, 17.812], [5.07, 5.12, 17.806], [3.403, 7.095, 17.851], [-1.61, 1.185, 17.835], [0.058, 7.096, 17.844], [-6.618, 7.093, 17.836], [-3.273, 7.093, 17.829], [3.404, 3.153, 17.823], [-1.612, 9.064, 17.824], [0.062, 3.153, 17.826], [1.731, 9.065, 17.836], [-3.271, 3.161, 17.831], [-4.945, 7.479, 19.827], [-1.61, 7.484, 19.828], [0.062, 1.575, 19.83], [1.732, 7.486, 19.839], [5.074, 7.484, 19.832], [-4.948, 3.549, 19.844], [-1.607, 3.543, 19.843], [0.06, 9.452, 19.843], [1.732, 3.541, 19.848], [-3.278, 9.446, 19.842], [3.403, 5.506, 19.843], [6.742, 5.509, 19.85], [0.062, 5.507, 19.842], [-6.617, 5.513, 19.853], [-3.277, 5.51, 19.848], [3.405, 3.926, 21.844], [-1.605, 9.837, 21.849], [0.06, 3.926, 21.844], [1.732, 9.839, 21.854], [-3.28, 3.934, 21.849], [-4.949, 5.902, 21.861], [-1.607, 5.898, 21.845], [-8.287, 5.902, 21.862], [1.731, 5.899, 21.853], [5.069, 5.898, 21.847], [3.407, 7.872, 21.86], [-1.605, 1.963, 21.866], [0.056, 7.872, 21.859], [1.732, 1.964, 21.873], [-3.28, 7.866, 21.864]]}, "structure_relaxed_in_r2scan": {"lattice_angstrom": [[8.349, 5.904, 0.0], [-8.349, 5.904, 0.0], [5.881, 1.06, 41.635]], "species": ["Si", "Si", "Si", "Si", "Si", "Si", "Si", "Si", "Mo", "Mo", "Si", "Si", "Mo", "Mo", "Mo", "Si", "Si", "Si", "Si", "Si", "Mo", "Mo", "Mo", "Mo", "Si", "Si", "Si", "Si", "Si", "Mo", "P", "P", "P", "P", "In", "In", "In", "In", "In", "In", "In", "In", "P", "P", "P", "P", "P", "P", "In", "In", "P", "P", "In", "In", "In", "In", "P", "P", "In", "In", "P", "P", "In", "In", "In", "In", "P", "P", "P", "P", "In", "In", "In", "In", "P", "P", "P", "P", "In", "In", "In", "In", "P", "P", "P", "P", "In", "In", "In", "In", "P", "P", "P", "P", "In", "In", "In", "In", "P", "P", "P", "P", "In", "In", "In", "In", "P", "P", "P", "P", "P", "In", "P", "In", "In", "In", "P", "P", "P", "P", "In", "In", "In", "P", "P", "In", "P", "In", "In", "In", "In", "P", "P", "P", "P", "Mo", "Si", "Si", "Si", "Si", "Si", "Si", "Mo", "Mo", "Si", "Mo", "Si", "Si", "Si", "Mo", "Mo", "Mo", "Si", "Mo", "Si", "Mo", "Mo", "Si", "Si", "Si", "Si", "Si", "Si", "Si", "Si", "Si", "Si", "Si", "Si", "Si", "Mo", "Mo", "Mo", "Mo", "Mo", "Si", "Si", "Si", "Si", "Si", "Si", "Si", "Si", "Si", "Si", "Mo", "Mo", "Mo", "Mo", "Mo", "Si", "Si", "Si", "Si", "Si", "Si", "Si", "Si", "Si", "Si", "Mo", "Mo", "Mo", "Mo", "Mo", "Si", "Si", "Si", "Si", "Si"], "cartesian_positions_angstrom": [[-2.518, 5.144, -17.762], [-5.822, 5.144, -17.762], [4.179, 5.137, -17.75], [0.794, 5.169, -17.741], [-0.785, 11.073, -17.741], [-4.17, 3.202, -17.73], [0.843, 9.127, -17.705], [-0.833, 3.224, -17.705], [0.838, 1.229, -17.76], [-0.828, 7.133, -17.759], [2.494, 3.219, -17.669], [-2.485, 9.123, -17.668], [-4.17, 7.143, -17.728], [2.519, 7.125, -17.711], [5.84, 7.125, -17.711], [-4.169, 5.577, -15.719], [5.863, 5.461, -15.802], [2.495, 5.461, -15.802], [-5.905, 7.478, -15.79], [-2.436, 7.477, -15.79], [-2.577, 3.561, -15.779], [2.587, 9.464, -15.778], [-0.808, 9.518, -15.745], [0.818, 3.614, -15.744], [-0.998, 5.51, -15.734], [-7.342, 5.51, -15.734], [0.832, 7.583, -15.717], [-0.821, 1.68, -15.717], [4.179, 7.511, -15.703], [4.18, 3.585, -15.693], [0.727, 5.763, -14.274], [7.63, 5.762, -14.274], [4.179, 5.712, -14.22], [-4.169, 4.426, -13.873], [-2.349, 8.691, -13.472], [2.359, 2.786, -13.472], [-1.209, 3.37, -13.219], [1.219, 9.276, -13.218], [0.151, 11.587, -11.603], [-0.141, 5.684, -11.603], [4.178, 6.324, -11.544], [-4.17, 5.766, -11.53], [-1.875, 1.504, -11.472], [1.883, 7.408, -11.472], [-2.141, 7.317, -11.396], [-6.199, 7.318, -11.396], [4.178, 4.544, -9.566], [-4.172, 4.328, -9.411], [-2.124, 8.905, -9.374], [2.13, 3.002, -9.373], [-0.009, 10.328, -9.349], [0.015, 4.424, -9.349], [2.035, 8.804, -9.35], [-2.03, 2.9, -9.35], [4.176, 5.876, -7.344], [-4.173, 5.869, -7.344], [-2.111, 7.387, -7.313], [-6.235, 7.387, -7.313], [8.359, 5.922, -7.295], [-0.007, 5.921, -7.295], [2.096, 7.355, -7.268], [6.257, 7.356, -7.268], [-2.087, 8.855, -5.218], [2.087, 2.952, -5.218], [2.087, 8.855, -5.218], [-2.087, 2.952, -5.218], [-4.174, 4.428, -5.218], [0.0, 10.331, -5.218], [0.0, 4.428, -5.218], [4.174, 4.428, -5.218], [0.0, 0.0, -3.131], [4.174, 5.904, -3.131], [-4.174, 5.904, -3.131], [0.0, 5.904, -3.131], [-2.087, 7.38, -3.131], [-6.262, 7.38, -3.131], [2.087, 7.38, -3.131], [6.262, 7.38, -3.131], [2.087, 2.952, -1.044], [-2.087, 2.952, -1.044], [-2.087, 8.855, -1.044], [2.087, 8.855, -1.044], [0.0, 10.331, -1.044], [4.174, 4.428, -1.044], [-4.174, 4.428, -1.044], [0.0, 4.428, -1.044], [4.174, 5.904, 1.044], [0.0, 5.904, 1.044], [-8.349, 5.904, 1.044], [-4.174, 5.904, 1.044], [-6.262, 7.38, 1.044], [6.262, 7.38, 1.044], [-2.087, 7.38, 1.044], [2.087, 7.38, 1.044], [-2.087, 2.952, 3.131], [2.087, 8.855, 3.131], [2.087, 2.952, 3.131], [-2.087, 8.855, 3.131], [4.174, 4.428, 3.131], [0.0, 4.428, 3.131], [0.0, 10.331, 3.131], [-4.174, 4.428, 3.131], [0.0, 5.904, 5.218], [-4.174, 5.904, 5.218], [4.174, 5.904, 5.218], [0.0, 0.0, 5.218], [6.262, 7.38, 5.218], [2.087, 7.38, 5.218], [-6.262, 7.38, 5.218], [-2.087, 7.38, 5.218], [0.014, 4.371, 7.203], [-2.111, 2.983, 7.256], [4.226, 4.404, 7.352], [2.106, 8.896, 7.275], [2.111, 2.916, 7.328], [-2.033, 8.798, 7.378], [-4.175, 4.495, 7.327], [0.011, 10.37, 7.399], [2.118, 7.281, 9.265], [-2.022, 1.676, 9.435], [0.064, 0.163, 9.444], [0.152, 5.591, 9.43], [4.34, 5.982, 9.403], [-1.89, 7.284, 9.497], [2.181, 1.633, 9.536], [-4.08, 5.757, 9.63], [-1.468, 8.843, 11.059], [-3.111, 3.378, 11.19], [0.719, 3.361, 11.196], [4.227, 3.32, 11.228], [1.329, 8.496, 11.326], [0.01, 0.215, 12.286], [-4.949, 6.144, 12.332], [4.853, 6.14, 12.316], [-1.49, 6.012, 12.343], [-1.621, 8.274, 13.738], [-4.962, 4.303, 13.753], [1.7, 4.319, 13.753], [0.04, 10.206, 13.75], [0.26, 6.361, 13.762], [-1.621, 4.26, 13.803], [3.163, 6.394, 13.791], [0.04, 2.361, 13.823], [-4.948, 8.275, 13.845], [5.033, 4.325, 13.84], [-3.341, 2.379, 13.846], [6.679, 6.435, 13.855], [-6.643, 6.409, 13.875], [-3.26, 6.394, 13.873], [1.694, 8.365, 13.954], [-1.65, 10.657, 15.763], [-6.643, 4.78, 15.807], [1.706, 2.759, 15.752], [-3.287, 4.762, 15.808], [-3.298, 8.649, 15.771], [3.361, 4.748, 15.807], [0.065, 4.747, 15.814], [-1.634, 2.748, 15.776], [0.005, 8.667, 15.777], [3.393, 8.678, 15.806], [-1.579, 6.706, 15.804], [4.995, 6.718, 15.82], [-4.962, 6.724, 15.844], [0.032, 0.824, 15.835], [1.7, 6.748, 15.881], [-4.966, 5.116, 17.81], [-1.623, 5.116, 17.807], [0.04, 11.021, 17.807], [1.71, 5.115, 17.82], [5.043, 5.12, 17.803], [3.379, 7.087, 17.863], [-1.632, 1.172, 17.837], [0.033, 7.092, 17.854], [-6.638, 7.084, 17.847], [-3.289, 7.083, 17.834], [3.383, 3.146, 17.836], [-1.633, 9.052, 17.841], [0.041, 3.145, 17.839], [1.706, 9.052, 17.848], [-3.297, 3.148, 17.848], [-4.964, 7.454, 19.834], [-1.628, 7.461, 19.84], [0.037, 1.55, 19.836], [1.711, 7.464, 19.846], [5.049, 7.46, 19.842], [-4.968, 3.526, 19.86], [-1.625, 3.517, 19.852], [0.038, 9.43, 19.856], [1.712, 3.518, 19.857], [-3.301, 9.423, 19.848], [3.38, 5.485, 19.866], [6.716, 5.486, 19.87], [0.042, 5.485, 19.866], [-6.638, 5.49, 19.879], [-3.294, 5.486, 19.87], [3.387, 3.891, 21.852], [-1.626, 9.801, 21.867], [0.036, 3.89, 21.854], [1.712, 9.801, 21.874], [-3.3, 3.897, 21.867], [-4.967, 5.865, 21.88], [-1.622, 5.856, 21.859], [-8.307, 5.865, 21.88], [1.71, 5.857, 21.869], [5.046, 5.855, 21.86], [3.383, 7.828, 21.891], [-1.629, 1.919, 21.893], [0.04, 7.828, 21.89], [1.712, 1.924, 21.904], [-3.297, 7.823, 21.892]]}}, {"contact_face": "(001)", "contact_strains_percent": [6.5, 0.4], "area_angstrom2": 98.6, "formula": "In48Mo36P49Si67", "electron_barrier_eV": 0.08, "hole_barrier_eV": 1.26, "interface_energy_J_per_m2": 1.8, "k_mesh": [4, 2, 1], "largest_force_eV_per_angstrom": 0.079, "relaxation_settled": true, "thickest_mixed_layer_angstrom": 0.1, "contact_atoms": 103, "contact_atoms_over_3.6_angstrom_from_the_semiconductors": 72, "structure_from_the_learned_potential": {"lattice_angstrom": [[4.174, 5.904, 0.0], [-12.523, 5.904, 0.0], [-3.549, -1.559, 40.448]], "species": ["Si", "Si", "Si", "Si", "Si", "Si", "Si", "Si", "Si", "Mo", "Mo", "Mo", "Mo", "Mo", "Mo", "Mo", "Mo", "Mo", "Si", "Si", "Si", "Si", "Si", "Si", "Si", "Si", "P", "Si", "In", "P", "P", "In", "P", "In", "P", "In", "In", "P", "In", "P", "P", "In", "In", "P", "P", "P", "In", "In", "P", "In", "In", "P", "In", "In", "In", "In", "P", "P", "P", "P", "In", "In", "In", "In", "P", "P", "P", "P", "In", "In", "In", "In", "P", "P", "P", "P", "In", "In", "In", "In", "P", "P", "P", "P", "In", "In", "In", "In", "P", "P", "P", "P", "In", "In", "In", "In", "P", "P", "P", "P", "In", "In", "P", "In", "P", "P", "In", "P", "P", "P", "In", "In", "In", "In", "P", "P", "In", "In", "P", "P", "P", "P", "In", "In", "Si", "Si", "Si", "Si", "Mo", "Mo", "Mo", "Mo", "Mo", "Mo", "Mo", "Mo", "Mo", "Si", "Si", "Si", "Si", "Si", "Si", "Si", "Si", "Si", "Si", "Si", "Si", "Si", "Si", "Si", "Si", "Si", "Si", "Mo", "Mo", "Mo", "Mo", "Mo", "Mo", "Mo", "Mo", "Mo", "Si", "Si", "Si", "Si", "Si", "Si", "Si", "Si", "Si", "Si", "Si", "Si", "Si", "Si", "Si", "Si", "Si", "Si", "Mo", "Mo", "Mo", "Mo", "Mo", "Mo", "Mo", "Mo", "Mo", "Si", "Si", "Si", "Si", "Si", "Si", "Si", "Si", "Si"], "cartesian_positions_angstrom": [[-2.796, 6.577, -16.446], [-0.003, 2.574, -16.463], [3.69, 5.212, -16.435], [0.418, 5.904, -16.434], [-9.288, 7.849, -16.402], [-6.041, 7.22, -16.383], [-5.583, 10.49, -16.379], [-3.256, 3.276, -16.34], [-6.546, 3.998, -16.251], [-1.85, 1.232, -15.21], [1.826, 3.914, -15.19], [-11.186, 6.552, -15.173], [-4.673, 5.355, -15.154], [-0.902, 7.806, -15.147], [-7.993, 6.037, -15.113], [-1.39, 4.517, -15.111], [-4.182, 8.503, -15.097], [-7.459, 9.198, -15.102], [-2.709, 6.375, -14.03], [-0.003, 2.613, -14.015], [0.491, 5.823, -13.932], [-8.873, 11.06, -13.922], [-5.51, 10.421, -13.892], [-6.089, 7.318, -13.854], [-9.449, 7.981, -13.85], [-2.613, 2.844, -13.434], [-4.744, 3.761, -13.277], [-2.563, 8.598, -13.107], [-8.521, 5.615, -11.647], [-10.271, 7.498, -11.649], [-6.376, 7.1, -11.569], [-0.001, 0.242, -11.58], [-2.082, 1.83, -11.415], [0.091, 6.06, -11.388], [-2.28, 7.181, -11.32], [-4.362, 5.604, -11.308], [-6.313, 8.789, -9.54], [-8.268, 10.455, -9.513], [-10.317, 8.937, -9.502], [-8.401, 4.342, -9.427], [0.097, 4.507, -9.374], [-2.186, 8.753, -9.275], [-2.017, 3.088, -9.252], [-4.246, 4.288, -9.182], [-10.409, 7.442, -7.381], [-6.324, 7.4, -7.362], [-8.389, 5.88, -7.34], [-12.452, 5.898, -7.324], [-2.015, 1.477, -7.285], [0.06, 5.935, -7.266], [-4.256, 5.932, -7.246], [-2.105, 7.294, -7.226], [-6.262, 8.855, -5.218], [-6.262, 2.952, -5.218], [-10.436, 8.855, -5.218], [-2.087, 2.952, -5.218], [-8.349, 4.428, -5.218], [-4.174, 4.428, -5.218], [-8.349, 10.331, -5.218], [0.0, 4.428, -5.218], [-8.349, 5.904, -3.131], [-4.174, 5.904, -3.131], [-12.524, 5.904, -3.131], [0.0, 5.904, -3.131], [-6.262, 7.38, -3.131], [-2.087, 7.38, -3.131], [-10.436, 7.38, -3.131], [-2.087, 1.476, -3.131], [-6.262, 8.855, -1.044], [-6.262, 2.952, -1.044], [-10.436, 8.855, -1.044], [-2.087, 2.952, -1.044], [-8.349, 4.428, -1.044], [-4.174, 4.428, -1.044], [-8.349, 10.331, -1.044], [0.0, 4.428, -1.044], [-8.349, 5.904, 1.044], [-4.174, 5.904, 1.044], [-12.524, 5.904, 1.044], [0.0, 5.904, 1.044], [-6.262, 7.38, 1.044], [-2.087, 7.38, 1.044], [-10.436, 7.38, 1.044], [-2.087, 1.476, 1.044], [-6.262, 8.855, 3.131], [-6.262, 2.952, 3.131], [-10.436, 8.855, 3.131], [-2.087, 2.952, 3.131], [-8.349, 4.428, 3.131], [-4.174, 4.428, 3.131], [-8.349, 10.331, 3.131], [0.0, 4.428, 3.131], [-8.349, 5.904, 5.218], [-4.174, 5.904, 5.218], [-12.524, 5.904, 5.218], [0.0, 5.904, 5.218], [-6.262, 7.38, 5.218], [-2.087, 7.38, 5.218], [-10.436, 7.38, 5.218], [-2.087, 1.476, 5.218], [-6.264, 8.942, 7.183], [-2.102, 8.875, 7.261], [-4.15, 4.374, 7.28], [-2.026, 2.969, 7.299], [-8.416, 10.283, 7.316], [-8.344, 4.475, 7.346], [2.016, 2.899, 7.353], [0.022, 4.49, 7.375], [-6.204, 7.348, 9.123], [-2.086, 7.381, 9.317], [-4.146, 5.843, 9.342], [-8.386, 6.04, 9.395], [4.019, 5.756, 9.454], [0.103, 6.015, 9.455], [-2.015, 1.632, 9.457], [-10.592, 7.293, 9.474], [-5.522, 8.835, 11.035], [-2.145, 8.665, 11.526], [-4.456, 4.564, 11.674], [-8.156, 5.104, 11.838], [3.304, 4.809, 11.858], [0.689, 5.273, 11.901], [-10.999, 7.844, 11.992], [-1.804, 2.311, 12.014], [-7.102, 10.341, 12.561], [-7.832, 7.187, 12.576], [-1.395, 5.729, 12.602], [-4.522, 6.584, 12.609], [-6.359, 5.016, 13.661], [-9.078, 8.995, 13.747], [-3.125, 4.375, 13.752], [0.113, 3.734, 13.764], [-0.279, 0.379, 13.775], [-5.947, 8.275, 13.796], [0.573, 6.907, 13.794], [-9.547, 5.673, 13.808], [-2.662, 7.51, 13.88], [-4.961, 2.994, 14.882], [-4.024, 9.583, 14.905], [1.978, 5.045, 14.905], [-1.725, 2.371, 14.921], [-10.98, 7.666, 14.93], [-7.28, 10.304, 15.044], [-7.704, 6.976, 15.051], [-4.514, 6.262, 15.057], [-1.27, 5.625, 15.06], [-9.157, 8.96, 16.307], [-9.586, 5.661, 16.331], [-5.874, 8.299, 16.338], [0.155, 3.683, 16.294], [-0.332, 0.429, 16.297], [-3.112, 4.301, 16.31], [0.624, 6.952, 16.304], [-6.36, 4.955, 16.282], [-2.642, 7.63, 16.348], [2.004, 4.997, 17.596], [-10.984, 7.631, 17.608], [-7.275, 10.249, 17.618], [-1.247, 5.642, 17.62], [-1.714, 2.372, 17.602], [-4.509, 6.301, 17.618], [-4.971, 3.034, 17.6], [-7.736, 6.965, 17.619], [-4.033, 9.593, 17.608], [-9.132, 8.937, 18.874], [-9.601, 5.667, 18.883], [-5.889, 8.284, 18.892], [0.144, 3.684, 18.86], [-0.317, 0.411, 18.864], [-3.111, 4.337, 18.867], [0.607, 6.967, 18.86], [-6.356, 5.001, 18.873], [-2.643, 7.617, 18.882], [1.998, 5.001, 20.175], [-10.99, 7.629, 20.189], [-7.281, 10.255, 20.204], [-1.25, 5.646, 20.179], [-1.714, 2.375, 20.173], [-4.5, 6.309, 20.197], [-4.967, 3.03, 20.18], [-7.743, 6.974, 20.208], [-4.039, 9.6, 20.196], [0.602, 6.96, 21.451], [0.148, 3.674, 21.45], [-0.322, 0.407, 21.463], [-2.646, 7.624, 21.472], [-3.112, 4.332, 21.45], [-5.89, 8.288, 21.496], [-6.349, 4.999, 21.472], [-9.13, 8.935, 21.479], [-9.604, 5.666, 21.473], [2.005, 4.988, 22.739], [-10.988, 7.619, 22.764], [-7.282, 10.262, 22.784], [-1.269, 5.653, 22.721], [-1.711, 2.362, 22.723], [-4.498, 6.347, 22.766], [-4.974, 3.02, 22.748], [-7.738, 6.993, 22.779], [-4.05, 9.589, 22.764]]}, "structure_relaxed_in_r2scan": {"lattice_angstrom": [[4.174, 5.904, 0.0], [-12.523, 5.904, 0.0], [-3.528, -1.603, 40.44]], "species": ["Si", "Si", "Si", "Si", "Si", "Si", "Si", "Si", "Si", "Mo", "Mo", "Mo", "Mo", "Mo", "Mo", "Mo", "Mo", "Mo", "Si", "Si", "Si", "Si", "Si", "Si", "Si", "Si", "P", "Si", "In", "P", "P", "In", "P", "In", "P", "In", "In", "P", "In", "P", "P", "In", "In", "P", "P", "P", "In", "In", "P", "In", "In", "P", "In", "In", "In", "In", "P", "P", "P", "P", "In", "In", "In", "In", "P", "P", "P", "P", "In", "In", "In", "In", "P", "P", "P", "P", "In", "In", "In", "In", "P", "P", "P", "P", "In", "In", "In", "In", "P", "P", "P", "P", "In", "In", "In", "In", "P", "P", "P", "P", "In", "In", "P", "In", "P", "P", "In", "P", "P", "P", "In", "In", "In", "In", "P", "P", "In", "In", "P", "P", "P", "P", "In", "In", "Si", "Si", "Si", "Si", "Mo", "Mo", "Mo", "Mo", "Mo", "Mo", "Mo", "Mo", "Mo", "Si", "Si", "Si", "Si", "Si", "Si", "Si", "Si", "Si", "Si", "Si", "Si", "Si", "Si", "Si", "Si", "Si", "Si", "Mo", "Mo", "Mo", "Mo", "Mo", "Mo", "Mo", "Mo", "Mo", "Si", "Si", "Si", "Si", "Si", "Si", "Si", "Si", "Si", "Si", "Si", "Si", "Si", "Si", "Si", "Si", "Si", "Si", "Mo", "Mo", "Mo", "Mo", "Mo", "Mo", "Mo", "Mo", "Mo", "Si", "Si", "Si", "Si", "Si", "Si", "Si", "Si", "Si"], "cartesian_positions_angstrom": [[-2.817, 6.611, -16.417], [-0.014, 2.596, -16.447], [3.691, 5.231, -16.401], [0.393, 5.937, -16.41], [-9.271, 7.861, -16.368], [-6.038, 7.242, -16.362], [-5.599, 10.528, -16.35], [-3.268, 3.292, -16.331], [-6.554, 4.022, -16.251], [-1.877, 1.265, -15.177], [1.812, 3.981, -15.15], [-11.202, 6.607, -15.12], [-4.682, 5.363, -15.102], [-0.919, 7.86, -15.105], [-7.997, 6.023, -15.07], [-1.428, 4.548, -15.088], [-4.189, 8.546, -15.086], [-7.448, 9.233, -15.031], [-2.716, 6.424, -14.017], [-0.041, 2.694, -14.044], [0.473, 5.856, -13.934], [-8.828, 11.07, -13.908], [-5.501, 10.433, -13.873], [-6.073, 7.287, -13.845], [-9.452, 8.009, -13.83], [-2.51, 2.875, -13.368], [-4.711, 3.762, -13.254], [-2.606, 8.676, -13.104], [-8.499, 5.615, -11.662], [-10.261, 7.5, -11.624], [-6.384, 7.125, -11.57], [0.041, 0.204, -11.561], [-2.061, 1.787, -11.408], [0.082, 6.008, -11.416], [-2.31, 7.111, -11.405], [-4.406, 5.594, -11.32], [-6.309, 8.792, -9.536], [-8.265, 10.453, -9.483], [-10.319, 8.941, -9.501], [-8.39, 4.338, -9.437], [0.088, 4.503, -9.375], [-2.207, 8.701, -9.322], [-2.025, 3.082, -9.27], [-4.276, 4.256, -9.206], [-10.405, 7.44, -7.375], [-6.323, 7.398, -7.356], [-8.384, 5.873, -7.352], [-12.457, 5.908, -7.318], [-2.025, 1.485, -7.282], [0.057, 5.93, -7.279], [-4.268, 5.907, -7.271], [-2.118, 7.284, -7.238], [-6.262, 8.855, -5.218], [-6.262, 2.952, -5.218], [-10.436, 8.855, -5.218], [-2.087, 2.952, -5.218], [-8.349, 4.428, -5.218], [-4.174, 4.428, -5.218], [-8.349, 10.331, -5.218], [0.0, 4.428, -5.218], [-8.349, 5.904, -3.131], [-4.174, 5.904, -3.131], [-12.524, 5.904, -3.131], [0.0, 5.904, -3.131], [-6.262, 7.38, -3.131], [-2.087, 7.38, -3.131], [-10.436, 7.38, -3.131], [-2.087, 1.476, -3.131], [-6.262, 8.855, -1.044], [-6.262, 2.952, -1.044], [-10.436, 8.855, -1.044], [-2.087, 2.952, -1.044], [-8.349, 4.428, -1.044], [-4.174, 4.428, -1.044], [-8.349, 10.331, -1.044], [0.0, 4.428, -1.044], [-8.349, 5.904, 1.044], [-4.174, 5.904, 1.044], [-12.524, 5.904, 1.044], [0.0, 5.904, 1.044], [-6.262, 7.38, 1.044], [-2.087, 7.38, 1.044], [-10.436, 7.38, 1.044], [-2.087, 1.476, 1.044], [-6.262, 8.855, 3.131], [-6.262, 2.952, 3.131], [-10.436, 8.855, 3.131], [-2.087, 2.952, 3.131], [-8.349, 4.428, 3.131], [-4.174, 4.428, 3.131], [-8.349, 10.331, 3.131], [0.0, 4.428, 3.131], [-8.349, 5.904, 5.218], [-4.174, 5.904, 5.218], [-12.524, 5.904, 5.218], [0.0, 5.904, 5.218], [-6.262, 7.38, 5.218], [-2.087, 7.38, 5.218], [-10.436, 7.38, 5.218], [-2.087, 1.476, 5.218], [-6.249, 8.974, 7.167], [-2.099, 8.884, 7.262], [-4.14, 4.377, 7.265], [-2.023, 2.964, 7.31], [-8.417, 10.289, 7.313], [-8.334, 4.494, 7.346], [2.022, 2.89, 7.376], [0.028, 4.484, 7.363], [-6.193, 7.311, 9.043], [-2.084, 7.418, 9.323], [-4.11, 5.849, 9.33], [-8.392, 6.058, 9.414], [4.008, 5.805, 9.431], [0.094, 6.05, 9.419], [-2.028, 1.661, 9.483], [-10.592, 7.307, 9.512], [-5.733, 8.714, 11.026], [-2.16, 8.677, 11.544], [-4.432, 4.593, 11.626], [-8.161, 5.086, 11.829], [3.429, 4.758, 11.817], [0.571, 5.274, 11.858], [-10.942, 7.875, 12.009], [-1.875, 2.298, 12.028], [-7.043, 10.368, 12.587], [-7.802, 7.144, 12.633], [-1.446, 5.721, 12.62], [-4.525, 6.59, 12.622], [-6.347, 5.001, 13.65], [-9.059, 9.004, 13.75], [-3.151, 4.339, 13.737], [0.101, 3.691, 13.748], [-0.263, 0.379, 13.75], [-5.926, 8.306, 13.777], [0.548, 6.893, 13.8], [-9.525, 5.669, 13.814], [-2.658, 7.499, 13.873], [-4.954, 2.957, 14.936], [-3.985, 9.565, 14.948], [1.985, 5.023, 14.91], [-1.739, 2.343, 14.949], [-10.963, 7.668, 14.961], [-7.279, 10.304, 15.055], [-7.695, 7.024, 15.06], [-4.514, 6.267, 15.055], [-1.284, 5.59, 15.056], [-9.139, 8.946, 16.324], [-9.569, 5.643, 16.354], [-5.858, 8.294, 16.349], [0.157, 3.663, 16.307], [-0.321, 0.4, 16.315], [-3.119, 4.291, 16.328], [0.614, 6.936, 16.32], [-6.356, 4.956, 16.305], [-2.643, 7.616, 16.362], [2.006, 4.984, 17.592], [-10.981, 7.621, 17.608], [-7.268, 10.244, 17.626], [-1.254, 5.629, 17.626], [-1.713, 2.363, 17.606], [-4.509, 6.287, 17.622], [-4.965, 3.019, 17.599], [-7.727, 6.966, 17.617], [-4.028, 9.59, 17.614], [-9.127, 8.932, 18.876], [-9.589, 5.656, 18.884], [-5.88, 8.275, 18.893], [0.147, 3.671, 18.862], [-0.321, 0.409, 18.867], [-3.105, 4.316, 18.869], [0.606, 6.949, 18.858], [-6.35, 4.991, 18.876], [-2.64, 7.595, 18.879], [2.009, 4.989, 20.202], [-10.983, 7.618, 20.21], [-7.281, 10.252, 20.228], [-1.245, 5.63, 20.203], [-1.706, 2.36, 20.195], [-4.498, 6.295, 20.217], [-4.964, 3.018, 20.204], [-7.742, 6.964, 20.23], [-4.033, 9.589, 20.221], [0.607, 6.954, 21.468], [0.159, 3.666, 21.482], [-0.317, 0.399, 21.485], [-2.647, 7.615, 21.494], [-3.105, 4.319, 21.472], [-5.884, 8.277, 21.524], [-6.346, 4.988, 21.489], [-9.126, 8.925, 21.498], [-9.601, 5.659, 21.497], [2.009, 4.987, 22.762], [-10.979, 7.613, 22.777], [-7.274, 10.241, 22.789], [-1.266, 5.652, 22.724], [-1.708, 2.36, 22.738], [-4.5, 6.335, 22.762], [-4.973, 3.007, 22.757], [-7.731, 6.977, 22.781], [-4.038, 9.57, 22.769]]}}], "notes_on_the_results": {"notes": ["at electron barriers under 0.09 eV the Fermi level is inside r²SCAN's own conduction band, whose electrons may hold the barrier up", "the search could add or remove atoms at the chemical potentials given, as if from a reservoir, and the interface energy includes what that gained; had the two crystals been their only source, with pure elements left over, the same cells would give 1.92 J/m², or less if those elements reacted in turn"]}, "run_times": ["structure search with the learned potential PET-MAD, 6 runs (186 to 210 atoms): 796 to 1,035 s each on 16 vCPUs (AMD EPYC, Intel Xeon).", "r²SCAN relaxation in our DFT code, 4 runs (200 to 210 atoms): 256 to 657 s each on 16 vCPUs (AMD EPYC, Intel Xeon).", "r²SCAN single point in our DFT code (207 atoms): 996 s on 16 vCPUs (AMD EPYC).", "r²SCAN single point in our DFT code, 2 runs (205 to 210 atoms): 235 to 253 s each on 60 vCPUs (Intel Xeon).", "r²SCAN single point in our DFT code (200 atoms): 181 s on 16 vCPUs (AMD EPYC)."]}